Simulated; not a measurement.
{"formula": "NaBF4", "space_group": "Cmcm", "property": "Seebeck coefficient against doping and temperature", "of": {"carriers": "electrons"}, "method": {"name": "Boltzmann equation at a constant relaxation time, on r²SCAN's bands with spin–orbit coupling", "program": "The DFT code and BoltzTraP2 26.3.1", "known_error": "In our only tests with gaps over 1 eV in r²SCAN, on three oxides and TiCoSb, whose gaps reach 2.2 eV, it fell short of all 14 measured coefficients, typically by a third."}, "notes": ["BoltzTraP2 interpolated the bands from 123 k-points that symmetry leaves distinct, and misses further points near the edges by about 1 meV.", "Each mass is that of one parabolic band with as many electrons and the same conductivity or Seebeck coefficient.", "The values without an axis are for grains of all orientations side by side.", "While one sign of carrier conducts, the coefficient depends on how the relaxation time changes with energy, and not on its length. The second set of values has scattering in proportion to the density of states, which in doped crystals missed measurements by more, nearly always falling short, and sometimes had the wrong sign.", "The highest power factor is sought among the dopings of 10¹⁷ to 10²¹ per cm³ that give the coefficient the carriers' own sign, and leave the Fermi level within 0.5 eV of the gap.", "Doping only moves the Fermi level in the static crystal's bands, which is crude at 10²¹ per cm³. Phonon drag and polarons are left out, and whether the crystal can be so doped or so heated isn't calculated.", "The remaining notes are on the crystal's structure and ground state.", "The gap of a halide in r²SCAN is typically 25 to 35% too narrow, by our tests."], "caution": "Some of these results are doubtful; see the notes after them.", "structure": {"cell": {"a": 6.772, "b": 6.082, "c": 6.77}, "sites": [["Na", "4c", 0, 0.1481, 0.25], ["B", "4c", 0, 0.6515, 0.25], ["F", "8f", 0, 0.213, 0.5824], ["F", "8g", 0.1679, 0.5174, 0.25]], "relaxed_in": "r²SCAN", "starting_structure": "a measured one from the Crystallography Open Database"}, "values": {"net_doping_per_cm3": [1e+18, 1e+19, 1e+20, 1e+21], "seebeck_coefficient_microvolt_per_K": {"300 K": [-434, -241, -84, null], "600 K": [-524, -327, -146, null], "900 K": [-577, -380, -191, null]}, "seebeck_coefficient_with_scattering_by_density_of_states_microvolt_per_K": {"300 K": [-386, -198, -58, null], "600 K": [-477, -282, -110, null], "900 K": [-530, -333, -150, null]}, "seebeck_coefficient_by_axis_microvolt_per_K": {"a": {"300 K": [-434, -241, -84, null], "600 K": [-524, -327, -146, null], "900 K": [-577, -380, -191, null]}, "b": {"300 K": [-434, -241, -84, null], "600 K": [-524, -327, -146, null], "900 K": [-577, -379, -191, null]}, "c": {"300 K": [-434, -241, -84, null], "600 K": [-524, -328, -147, null], "900 K": [-577, -380, -191, null]}}, "conductivity_over_relaxation_time_1e18_per_ohm_m_s": {"300 K": [0.044, 0.44, 4.4, null], "600 K": [0.044, 0.44, 4.3, null], "900 K": [0.043, 0.43, 4.3, null]}, "conductivity_over_relaxation_time_by_axis_1e18_per_ohm_m_s": {"a": {"300 K": [0.044, 0.44, 4.3, null], "600 K": [0.044, 0.44, 4.3, null], "900 K": [0.043, 0.43, 4.3, null]}, "b": {"300 K": [0.044, 0.44, 4.4, null], "600 K": [0.044, 0.44, 4.3, null], "900 K": [0.043, 0.43, 4.3, null]}, "c": {"300 K": [0.044, 0.44, 4.4, null], "600 K": [0.044, 0.44, 4.4, null], "900 K": [0.043, 0.43, 4.3, null]}}, "fermi_level_above_the_conduction_band_bottom_eV": {"300 K": [-0.06, 0.0, 0.12, null], "600 K": [-0.19, -0.06, 0.1, null], "900 K": [-0.33, -0.14, 0.07, null]}, "conductivity_mass_in_electron_masses": {"300 K": [0.64, 0.64, 0.65, null], "600 K": [0.64, 0.64, 0.65, null], "900 K": [0.65, 0.65, 0.66, null]}, "seebeck_mass_in_electron_masses": {"300 K": [0.63, 0.63, 0.63, null], "600 K": [0.63, 0.63, 0.64, null], "900 K": [0.64, 0.64, 0.64, null]}, "highest_power_factor_over_relaxation_time_1e10_W_per_m_K2_s": {"300 K": 3.3, "600 K": 9.3, "900 K": 17}, "doping_at_that_power_factor_per_cm3": {"300 K": 4e+19, "600 K": 1e+20, "900 K": 2e+20}, "seebeck_coefficient_at_that_power_factor_microvolt_per_K": {"300 K": -130, "600 K": -131, "900 K": -132}, "gap_of_these_bands_eV": 9.11}, "ground_state": {"method": "r²SCAN", "program": "dft", "energy_above_hull_meV_per_atom": 0, "magnetic_order": "none"}, "notes_on_the_results": {"notes": ["The bands have a gap of 9.11 eV, against a gap of 9.11 eV without spin–orbit coupling.", "Within 0.3 eV of their bottom, the conduction bands have minima at Γ (one valley).", "A null Seebeck coefficient at one doping is where the Fermi level would lie over 0.5 eV beyond the gap, which wasn't calculated."]}, "run_times": {"this_property": ["r²SCAN+SOC single point with band energies, 3 runs (12 atoms, 72 k-points): from 8 s (bands at 55 k-points) to 9 s (bands at 83 k-points) on 16 vCPUs (AMD EPYC), summing to 25 s.", "BoltzTraP2, band interpolation and Boltzmann transport (12 atoms, 12 bands, 123 irreducible k-points): 7 s on 4 vCPUs (Intel Xeon).", "BoltzTraP2, band interpolation and search for valleys (12 atoms, 12 bands, 123 irreducible k-points): 3 s on 4 vCPUs (Intel Xeon).", "Together these used 7.3 vCPU-minutes."]}}